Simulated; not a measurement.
{"formula": "TlNbOCl4", "space_group": "Pbca", "property": "band gap", "method": {"name": "HSE06, without phonons or spin–orbit coupling, but for the values that name the coupling", "program": "dft", "known_error": "In our tests on 25 oxides of early transition metals to which it gave 2 to 4 eV, HSE06 missed the measured gap, mostly an edge of absorption, by 0.4 eV on average, and was usually too wide."}, "notes": ["The change that spin–orbit coupling makes to the gap is from HSE06 made self-consistent with it.", "In our tests on five halides of Tl or Pb, HSE06's gap with the coupling was 0.4 to 1.0 eV narrower than the measured one.", "The remaining notes are on the crystal's structure and ground state.", "A real form can lie above another if it is made at high pressure or temperature. DFT can also misrank two forms, as r²SCAN puts rutile above anatase, and hcp Co above bcc."], "caution": "The crystal's structure or ground state is in some doubt; see the notes after the results.", "values": {"band_gap_eV": 2.94, "gap_type": "direct", "valence_top_at": "Γ", "conduction_bottom_at": "Γ", "least_direct_gap_eV": 2.94, "band_gap_with_spin_orbit_eV": 2.92, "least_direct_gap_with_spin_orbit_eV": 2.92}, "structure": {"cell": {"a": 7.825, "b": 14.909, "c": 12.409}, "sites": [["Tl", "8c", 0.009, 0.1558, 0.1003], ["Nb", "8c", 0.1847, 0.5897, 0.7568], ["O", "8c", 0.0909, 0.0901, 0.7653], ["Cl", "8c", 0.1289, 0.6446, 0.9339], ["Cl", "8c", 0.1386, 0.0608, 0.3173], ["Cl", "8c", 0.1526, 0.7401, 0.6872], ["Cl", "8c", 0.1848, 0.5352, 0.5749]], "relaxed_in": "r²SCAN+rVV10", "starting_structure": "a calculated one from the Materials Project"}, "ground_state": {"method": "r²SCAN+rVV10", "program": "dft", "energy_above_hull_meV_per_atom": 6, "band_gap_eV": 2.28, "band_gap_with_spin_orbit_eV": 2.26, "magnetic_order": "none"}, "notes_on_the_results": {"notes": ["The remaining notes are on the crystal's structure and ground state.", "The crystal lies 6 meV per atom above another structure of this formula, one from our own calculations in space group C2."]}, "run_times": {"this_property": ["HSE06 single point with band energies (56 atoms, 4 k-points, bands at 6 k-points): 2.3 min on 32 vCPUs (Intel Xeon).", "HSE06 single point (56 atoms, 4 k-points): 68 s on 32 vCPUs (Intel Xeon).", "HSE06+SOC single point (56 atoms, 4 k-points): 6.4 min on 32 vCPUs (Intel Xeon).", "Together these used 5.2 vCPU-hours."]}}